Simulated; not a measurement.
{"property": "core-level binding energies and their shifts (XPS)", "surface": "hydroxylated monoclinic HfO₂(-111), with 2.3 terminal OH, 2.3 bridging OH and 2.3 H₂O per nm²", "species": "HCOOH (formic acid), after a reaction on the surface. It is split into CHO2 (bonded to the surface's Hf) and H (bonded to the surface's O). Within the adsorbate 1 O–H bond opened.", "structure_from": "r²SCAN+rVV10 in our DFT code relaxed it, after a search with a learned potential. That search was for the whole adsorbate and met this product on the way, so other products may lie lower, and the barrier to it wasn't calculated. In that functional it lies at -1.76 eV from the clean slab and the free adsorbate.", "series": ["Core levels of the products of the adsorption of HCOOH on monoclinic HfO₂(-111), changing how the surface is ended"], "slab": "The slab was cut from the bulk crystal, with 3 trilayers, of which the lowest is held. Water was partly split on it, at places that were sought with the learned potential PET-MAD and ranked in r²SCAN+rVV10. Its back has the same ending, which is held too. Here its cell has 26 H, 86 O, 36 Hf and C in all, on 1.31 nm², which makes 0.76 of the added species per nm².", "definition": "A binding energy is the energy that takes one electron out of that atom's core shell, with the other electrons relaxed and the nuclei held, as in the main line of an X-ray photoelectron spectrum (XPS). It counts from the clean face's vacuum level, with the substrate's own lines held where they are on the clean face, as spectra are aligned in practice. A measured spectrum counts from the sample's Fermi level, and so lies several eV lower, so it's the distances between the lines here, the substrate's included, that compare with one. A shift is this line less the other, so that a positive one is a higher binding energy. Its initial-state part is the change in the depth of the shell's Kohn–Sham level without a hole, and its final-state part is the rest, which is negative where the hole is better screened. Satellites, multiplets and vibrations are left out.", "method": "Plane-wave PAW DFT in VASP 6.6.1, in r²SCAN, HSE06 and PBEsol, all on that one structure, with a cutoff of 450 eV, real-space projectors, Gaussian smearing of 0.05 eV, the Γ point, and the Coulomb kernel cut off across the vacuum. The PAW files are H, O, Hf_sv_GW and C. Each energy is the difference of two self-consistent total energies, with and without the hole (ΔSCF). The hole is spherical and has no spin, and the rest of the core is frozen. The runs have no spin. The electron leaves the slab. Our own classical correction turns the thin slab, with a hole in every cell, into a thick solid with one hole. It treats the hole as a charge in a layered dielectric (after Komsa and Pasquarello, Phys. Rev. Lett. 110, 095505, 2013), whose permittivity is the slab's own answer to a field in r²SCAN. With a hole the bands' fillings are held, with few or no empty bands, so VASP's warnings of too few bands and of their order are expected. The energy is minimised until a step gains under 3 meV, or for at most 16 steps (twice, if those still gain over 30), in PBEsol from the ground state's orbitals, and then in each other functional from the last one's. That aims at the state which grows out of the ground state, though where the hole pulls an empty level down, electrons can drift into it. Charges are Bader's, from critic2, and count the hole's own. They're only a rough guide to a shift, since a hole makes its atom's basin swell, and the border between two atoms of one element moves easily. So a species' gain of Bader electrons overstates what the hole draws from the slab, most of all where its atom is bonded to the surface. A bond here is a distance within about 0.4 Å of the sum of two covalent radii.", "scale": "The calculation gives only differences, so each functional is made to match one measured line of each element, which no shift depends on: O 1s at 539.9 eV in H2O gas (as given by Ozaki et al., 2016); C 1s at 290.84 eV in CH4 gas (as given by Wang and Chong, 2025); Hf 4f7/2 at 14.2 eV from the Fermi level in hafnium (as given by the X-Ray Data Booklet), with HSE06 made to match r²SCAN on HfCl4 gas instead. ", "known_errors": "Our lab check was on OH, water and small molecules on oxides, half of them on TiO₂. r²SCAN missed 14 measured shifts between two lines of one element in one sample by 0.30 eV on average, or 11% of their mean size (HSE06 by 0.31 eV and PBEsol by 0.29 eV), and by 1.1 at most, and had the right sign in 14 of the 14 of 0.2 eV or more. It missed 4 distances between lines of unlike elements by 0.34 eV on average, or 0.16% (HSE06 by 0.26 eV and PBEsol by 0.53 eV), and by 0.5 at most. That met our own marks. It had no case like this one, with such a species on this sort of substrate, so these values' errors may be larger. A transition metal's own line in a compound is less sure: r²SCAN missed 6 measured shifts of Ti, Cr, Fe and Co between gases by 0.45 eV on average, or 18% (HSE06 by 0.30 eV). The scale of Hf is set in a metallic crystal, and carries over to other materials less well. On such scales r²SCAN's binding energies of gases were off from measurements by -0.1 to +0.1 eV for Sn, -1.2 to -0.3 eV for Ti, -1.1 to -0.3 eV for Cr, +0.3 to +0.4 eV for Fe and +0.2 to +0.9 eV for Co (at most 0.3%), and no other element was tested. A distance between such a line and another element's has that error too, and shifts between like compounds should be surer. On the molecules by which we chose the PAW files, r²SCAN's shifts differed on average from those of all-electron PySCF, whose whole core relaxes, by 0.03 eV for O (2%; 8 molecules; 0.05 eV in the final-state part alone), 0.05 eV for C (1%; 10 molecules; 0.03 eV in the final-state part alone) and 0.04 eV for Hf (2%; 3 molecules; 0.25 eV in the final-state part alone). In tests on a few insulators and semiconductors, a line moved by 0.03 eV on average and 0.16 at most with the holes twice as far apart, at the same coverage (21 holes, in PBEsol); by 0.03 eV on average and 0.10 at most with a thicker slab (9 holes, in PBEsol); by 0.01 eV on average and 0.08 at most with a finer k-mesh (15 holes, in PBEsol); by 0.03 eV on average and 0.13 at most with a cutoff of 600 eV and exact projectors (9 holes, in r²SCAN). Between our thin slabs of one compound, the distance of the substrate's own lines from each other varies by up to about 0.4 eV (0.7 in SrTiO₃). No shift of a surface species from a free molecule was checked against measurements, and such a one also has the error of the face's vacuum level. The lines are for this coverage, and include the field of the species in the other cells. In three PBEsol tests outside metals, a quarter of the coverage moved a line by 0.14 to 0.37 eV, or 14 to 27% of the species' change to the vacuum level. A line also depends on its structure: bonds 0.02 Å shorter moved one molecule's Hf 4f by 0.22 eV.", "substrate": {"about": "Its own lines are of a hole on one atom near the clean slab's middle, which is only 5 Å under its outermost atoms, moved by their initial-state shifts to the mean of that element's atoms there.", "binding_energy_eV": {"Hf 4f7/2": {"r²SCAN": 20.85, "HSE06": 20.83, "PBEsol": 20.5}, "O 1s": {"r²SCAN": 534.74, "HSE06": 534.72, "PBEsol": 534.89}}, "standard_deviation_of_those_atoms'_levels_in_r²SCAN_eV": {"Hf": 0.04, "O": 0.27}, "electronic_permittivity_in_the_slab's_middle_in_r²SCAN": 4.5, "change_of_the_vacuum_level_from_the_clean_face's_in_r²SCAN_eV": -0.01}, "lines": [{"line": "O 1s", "atom": "O1", "which_is": "O in CHO2, bonded to C, and to Hf of the surface", "atoms_like_it_with_itself": 1, "bond_lengths_ang": {"C": [1.26], "surface Hf": [2.16]}, "height_over_the_clean_face's_outermost_heavy_atom_ang": 0.2, "binding_energy_eV": {"r²SCAN": 536.94, "HSE06": 536.89, "PBEsol": 537.0}, "shifts": [{"from": "the substrate's own line", "eV": {"r²SCAN": 2.2, "HSE06": 2.17, "PBEsol": 2.11}, "initial-state_part_in_r²SCAN_eV": 1.02, "final-state_part_in_r²SCAN_eV": 1.18}, {"from": "free HCOOH's O bonded to C", "eV": {"r²SCAN": -1.94, "HSE06": -1.98, "PBEsol": -1.96}, "initial-state_part_in_r²SCAN_eV": 0.04, "final-state_part_in_r²SCAN_eV": -1.98}], "in_r²SCAN": {"bader_charge_without_and_with_the_hole_e": [-1.25, -0.72], "species'_gain_of_bader_electrons_with_the_hole": 0.19, "correction_for_the_hole's_images_already_included_eV": 2.67}}, {"line": "C 1s", "atom": "C2", "which_is": "C in CHO2, bonded to H and 2 O", "atoms_like_it_with_itself": 1, "bond_lengths_ang": {"H": [1.1], "O": [1.25, 1.26]}, "height_over_the_clean_face's_outermost_heavy_atom_ang": 1.2, "doubt": "Its energy was slow to settle, probably as electrons drifted into a level that the hole pulls down. So every functional's value may include some or all of that transfer, and a measured line may be split, or lie higher. ", "binding_energy_eV": {"r²SCAN": 293.52, "HSE06": 293.81, "PBEsol": 293.34}, "shifts": [{"from": "free HCOOH's C bonded to H and 2 O", "eV": {"r²SCAN": -2.21, "HSE06": -2.11, "PBEsol": -2.25}, "initial-state_part_in_r²SCAN_eV": -0.2, "final-state_part_in_r²SCAN_eV": -2.01}], "in_r²SCAN": {"bader_charge_without_and_with_the_hole_e": [1.67, 0.52], "species'_gain_of_bader_electrons_with_the_hole": 0.28, "correction_for_the_hole's_images_already_included_eV": 2.71}}, {"line": "O 1s", "atom": "O3", "which_is": "O in CHO2, bonded to C", "atoms_like_it_with_itself": 1, "bond_lengths_ang": {"C": [1.25]}, "hydrogen_bonds": ["accepted from O, 1.64 Å from the H", "accepted from O, 2.04 Å from the H", "accepted from O, 1.90 Å from the H"], "height_over_the_clean_face's_outermost_heavy_atom_ang": 1.1, "binding_energy_eV": {"r²SCAN": 536.9, "HSE06": 536.86, "PBEsol": 536.98}, "shifts": [{"from": "the substrate's own line", "eV": {"r²SCAN": 2.16, "HSE06": 2.13, "PBEsol": 2.09}, "initial-state_part_in_r²SCAN_eV": 0.91, "final-state_part_in_r²SCAN_eV": 1.25}, {"from": "free HCOOH's O bonded to C", "eV": {"r²SCAN": -1.98, "HSE06": -2.02, "PBEsol": -1.98}, "initial-state_part_in_r²SCAN_eV": -0.07, "final-state_part_in_r²SCAN_eV": -1.91}], "in_r²SCAN": {"bader_charge_without_and_with_the_hole_e": [-1.25, -0.71], "species'_gain_of_bader_electrons_with_the_hole": 0.19, "correction_for_the_hole's_images_already_included_eV": 2.73}}, {"line": "Hf 4f7/2", "atom": "Hf4", "which_is": "surface Hf bonded to 6 O, and to O of the species", "atoms_like_it_with_itself": 1, "bond_lengths_ang": {"O": [1.99, 2.08, 2.15, 2.15, 2.19, 2.33], "species O": [2.16]}, "height_over_the_clean_face's_outermost_heavy_atom_ang": -1.9, "binding_energy_eV": {"r²SCAN": 21.09, "HSE06": 21.09, "PBEsol": 20.73}, "shifts": [{"from": "the substrate's own line", "eV": {"r²SCAN": 0.24, "HSE06": 0.26, "PBEsol": 0.23}, "initial-state_part_in_r²SCAN_eV": 0.08, "final-state_part_in_r²SCAN_eV": 0.16}], "in_r²SCAN": {"bader_charge_without_and_with_the_hole_e": [2.67, 2.83], "correction_for_the_hole's_images_already_included_eV": 2.37}}, {"line": "O 1s", "atom": "O5", "which_is": "surface O bonded to H and 3 Hf", "atoms_like_it_with_itself": 1, "bond_lengths_ang": {"H": [1.0], "Hf": [2.24, 2.31, 2.33]}, "hydrogen_bonds": ["donated to O, 1.64 Å from the H"], "height_over_the_clean_face's_outermost_heavy_atom_ang": -1.5, "binding_energy_eV": {"r²SCAN": 536.33, "HSE06": 536.33, "PBEsol": 536.32}, "shifts": [{"from": "the substrate's own line", "eV": {"r²SCAN": 1.59, "HSE06": 1.61, "PBEsol": 1.43}, "initial-state_part_in_r²SCAN_eV": 0.86, "final-state_part_in_r²SCAN_eV": 0.73}], "in_r²SCAN": {"bader_charge_without_and_with_the_hole_e": [-1.4, -0.88], "correction_for_the_hole's_images_already_included_eV": 2.42}}], "agreement_of_the_functionals": {"shifts_whose_sign_they_agree_on": 7, "shifts_whose_sign_they_disagree_on": 0, "their_mean_span": "0.08 eV, or 5% of the shifts' mean size"}, "clean_face's_top_atoms'_binding_energies_in_r²SCAN_eV": ["O bonded to 2 H and Hf, 0.0 Å deep: 537.98", "Hf bonded to 6 O, 2.1 Å deep: 21.13", "O bonded to H and Hf, 0.3 Å deep: 535.97", "O bonded to H and 2 Hf, 1.0 Å deep: 536.33", "Hf bonded to 7 O, 2.6 Å deep: 21.05", "O bonded to 3 Hf, 1.7 Å deep: 534.41", "O bonded to 4 Hf, 3.0 Å deep: 535.10", "O bonded to 3 Hf, 2.3 Å deep: 534.28"], "structure": {"about": "In Å, with z along the outward normal. The atoms with lines are numbered, and the rest of the species and the slab's nearest atoms follow.", "cell_ang": [[11.87, 0.0, 0.0], [-4.945, 11.033, 0.0], [0.0, 0.0, 24.0]], "atoms": ["O1 0.00 0.00 0.00", "C2 -0.06 -0.82 0.95", "O3 -0.42 -2.02 0.86", "Hf4 0.36 -0.08 -2.13", "O5 -0.60 -2.17 -1.77", "H 0.21 -0.43 1.95", "H -0.55 -2.18 -0.77", "H 0.42 -3.66 0.37", "O 1.61 1.43 -2.49", "H -2.32 -1.98 0.13", "O 1.30 -1.11 -3.68", "O -1.41 -0.21 -3.35", "O -0.78 1.72 -1.83", "O 2.12 -1.02 -1.24", "Hf -0.15 -4.26 -2.42", "Hf -2.72 -1.73 -2.57", "O -2.19 -3.68 -3.18", "H 2.60 -0.39 -0.69", "O -3.03 -1.98 -0.52", "O 0.41 -4.43 -0.21", "O 1.84 -3.60 -2.47", "H 1.93 2.66 -0.19", "Hf 0.47 3.26 -2.44", "Hf 3.05 -2.00 -2.86", "Hf -2.53 1.68 -2.86", "O 1.14 3.28 -0.25", "H 1.30 -4.90 -0.16", "O -0.14 -4.47 -4.45"]}, "run_times": ["the ground state of a slab in VASP, in PBEsol and then r²SCAN and then HSE06, with its answer to a field (149 atoms): 4,732 s on 16 vCPUs (Intel Xeon).", "a core hole of a slab in VASP, in PBEsol and then r²SCAN and then HSE06, 5 runs (149 atoms): 1,722 to 3,295 s each on 16 vCPUs (AMD EPYC)."]}